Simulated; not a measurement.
{"formula": "Cs3Sb2I9", "space_group": "P-3m1", "property": "effective masses", "method": {"name": "r²SCAN+rVV10 without spin–orbit coupling or phonons, as the bare bands' conductivity masses, averaged over each edge's carriers at 300 K", "program": "The DFT code and BoltzTraP2 26.3.1", "known_error": "In our tests against HSE06 with spin–orbit coupling, r²SCAN's mean masses were 8% off for the electrons of 12 semiconductors and 13% off for the holes of nine, which were mostly too light."}, "notes": ["A carrier's mass is the harmonic mean over directions.", "The distance to the next band is the least at one k-point, among the states within 0.1 eV of the edge.", "Spin–orbit coupling on its heavy atoms can change the masses markedly.", "Coordinates of k are in the reciprocal axes of the conventional cell.", "The remaining notes are on the crystal's structure and ground state.", "The gap of a halide in r²SCAN+rVV10 is typically 25 to 35% too narrow, by our tests.", "With spin–orbit coupling a gap in r²SCAN+rVV10 is usually too narrow, so it needn't be nearer the real one than the gap without."], "values": {"electron_mass_mₑ": 0.28, "electron_masses_by_direction_mₑ": {"in the ab plane": 0.27, "along c": 0.33}, "electron_density_of_states_mass_mₑ": 0.33, "effective_density_of_conduction_states_at_300_K_per_cm3": 4.7e+18, "conduction_bottom_at": "Γ", "distance_to_the_next_conduction_band_eV": 0.67, "hole_mass_mₑ": 0.84, "hole_masses_by_direction_mₑ": {"in the ab plane": 1.5, "along c": 0.45}, "hole_density_of_states_mass_mₑ": 2.5, "effective_density_of_valence_states_at_300_K_per_cm3": 9.7e+19, "valence_top_at": "near k = (0.13, 0.07, 0)", "distance_to_the_next_valence_band_eV": 0.49}, "structure": {"cell": {"a": 8.39, "c": 10.364}, "sites": [["Cs", "1a", 0, 0, 0], ["Cs", "2d", "1/3", "2/3", 0.3294], ["Sb", "2d", "1/3", "2/3", 0.8105], ["I", "3e", 0.5, 0, 0], ["I", "6i", 0.1656, 0.8344, 0.6614]], "relaxed_in": "r²SCAN+rVV10", "starting_structure": "a measured one from the Crystallography Open Database"}, "ground_state": {"method": "r²SCAN+rVV10", "program": "dft", "energy_above_hull_meV_per_atom": 0, "magnetic_order": "none"}, "run_times": {"this_property": ["r²SCAN+rVV10 single point with band energies, 6 runs (14 atoms, 18 k-points): from 12 s (bands at 17 k-points) to 49 s (bands at 320 k-points) on 16 vCPUs (AMD EPYC), summing to 3.2 min.", "r²SCAN+rVV10 single point with band energies (14 atoms, 18 k-points, bands at 1 k-point): 16 s on 4 vCPUs (AMD EPYC).", "BoltzTraP2, band interpolation and Boltzmann transport (14 atoms, 5 bands, 402 irreducible k-points): 10 s on 4 vCPUs (AMD EPYC).", "Together these used 52 vCPU-minutes."]}}